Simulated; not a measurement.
{"formula": "Ba2BiSbO6", "space_group": "C2/m", "property": "point defect", "of": {"defect": "Bi on Ba's site"}, "method": {"name": "HSE06 supercell at one k-point, with the atoms held where r²SCAN left them after a search in PBEsol, and corrected for its size", "program": "VASP 6.6.1, with our DFT code for the band gap and the permittivities, and pydefect 0.10.1 for the correction", "known_error": "This sort of defect wasn't checked systematically, but donors' levels deeper than 0.1 eV were 0.3 eV from measured ones on average, and anion vacancies' 0.5 eV."}, "notes": ["Charges from +3 to +1 were calculated, in a supercell of 60 atoms whose images lie 10.5 Å apart. There, at one mean-value k-point, away from Γ, VASP relaxed ten defect structures with PBEsol, and then, with r²SCAN, the best at each charge that the defect held. A relaxation stops, often at its first step in the second functional, once it is predicted to gain under 4 meV more in the first or 8 meV in the second, and that gain is counted. One that runs out of steps may have up to 50 meV left. The size correction (after Kumagai and Oba) uses a static permittivity of 28 to 32 by axis.", "Only the nearest neighbours are listed, so longer bonds may be left out.", "In such a compound of Bi, HSE06's gap may be too wide as well as too narrow, and the levels' depths err with it.", "The remaining notes are on the crystal's structure and ground state.", "With spin–orbit coupling a gap in r²SCAN is usually too narrow, so it needn't be nearer the real one than the gap without."], "caution": "Some of these results are doubtful; see the notes after them.", "values": {"host_band_gap_eV": 2.81, "stable_charges": [1, 0], "further_charges_may_be_stable": true, "transition_levels": [{"charges": "+1/0", "above_valence_band_eV": null, "below_conduction_band_eV": null}]}, "structure": {"cell": {"a": 10.465, "b": 6.041, "c": 6.094, "beta": 125.32}, "sites": [["Ba", "4i", 0.2489, 0, 0.7459], ["Bi", "2a", 0, 0, 0], ["Sb", "2d", 0, 0.5, 0.5], ["O", "4i", 0.2692, 0, 0.2141], ["O", "8j", 0.0294, 0.2666, 0.2999]], "relaxed_in": "r²SCAN", "starting_structure": "a measured one from the Crystallography Open Database"}, "ground_state": {"method": "r²SCAN", "program": "our DFT code", "energy_above_hull_meV_per_atom": 0, "magnetic_order": "none"}, "notes_on_the_results": {"notes": ["VASP then ran HSE06 on two of the defect's structures and on the perfect cell, with the atoms held. Those are the states that were stable in r²SCAN or might become so, and the hybrid hasn't tested any other charge. The valence-band top is the perfect cell's highest level, moved by r²SCAN's step from its k-point to the true top, and the gap of 2.8 eV is HSE06's by our DFT code. These values leave out spin–orbit coupling, which narrows the ground state's gap by 0.26 eV.", "As the Fermi level rises through the gap, the defect's charge goes from +1 to 0. (+1/0) isn't settled: at a charge of 0, the study in r²SCAN, with self-interaction taken out, traps its electron, and the hybrid binds it less than that study does, and by under 0.6 eV if at all, on a structure from that study. It isn't known whether the defect can turn negative.", "Counting from the valence-band top, the study from r²SCAN's energies, in the same gap, has (+1/0) at 2.04 eV. That study's energy at a charge of 0 isn't plain r²SCAN's, whose self-interaction tends to spread a carrier. The trapped electron's energy is taken from its orbital, as calculated in the same structure without that carrier.", "At a charge of +1, it has 5 O at 2.29 to 2.44 Å, where Ba had 11 O at 2.74 to 3.25 Å (of which 7 O are now 3.28 to 3.74 Å away), and lies 0.7 Å off the site.", "With self-interaction taken out, the study in r²SCAN traps an electron 0.77 eV from the conduction-band bottom, at a charge of 0. Methods can differ by half an eV or more on such a carrier, even on one structure.", "These further numbers aren't settled. A state at a charge of 0 isn't counted, since a carrier is bound less than in r²SCAN with its self-interaction taken out. If it is counted, then by HSE06's own states, at +1 and 0, (+1/0) lies 0.35 eV below the conduction-band bottom.", "No starting structure put a second electron into the first one's distortion, so a state with two may lie lower than any here, which would deepen its level or add one.", "The remaining notes are on the crystal's structure and ground state.", "Without spin–orbit coupling, a wide gap in r²SCAN of an oxide of Bi is typically within about 10% of the measured edge of absorption."]}, "run_times": {"this_property": ["Our DFT code, r²SCAN single point (10 atoms, 4×4×4 k-mesh): 8 s on 4 vCPUs (AMD EPYC).", "Our DFT code, HSE06 single point with band energies (10 atoms, 4×4×4 k-mesh, bands at 3 k-points): 40 s on 16 vCPUs (AMD EPYC).", "Our DFT code, r²SCAN single point with band energies (10 atoms, 5×5×5 k-mesh, bands at 4 k-points): 10 s on 4 vCPUs (AMD EPYC).", "Our DFT code, r²SCAN DFPT Γ-point phonons, permittivity and Born charges with their ground state (10 atoms, 4×4×4 k-mesh, further k-points of its own for the field's response): 22 s on 16 vCPUs (AMD EPYC).", "pydefect, finite-size charge corrections, 16 runs: 2 to 4 s each on 4 vCPUs, summing to 40 s.", "Its runs, timed or not, include those on the perfect crystal, and the semilocal search for the defect's structures."]}}